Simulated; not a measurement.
{"formula": "Ti3RhIr2Ga3", "space_group": "P-62m", "property": "relaxed structure and formation energy", "method": {"name": "r²SCAN", "program": "dft", "known_error": "On alloys and other crystals with few anions or none in our tests, it missed measured formation enthalpies by 0.05 eV per atom and volumes by 1.5% on average. Its competing phases and elements may have used one too. Put on one zero, their energies agreed within 0.13 meV per atom in nine of ten, but about one magnetic run in fifty ended in another state."}, "notes": ["A learned potential took the relaxation's first steps, and DFT finished it. No distortion of lower symmetry was looked for, except any that an order of spins or orbitals brings, so the crystal may be unstable against one.", "The values with spin–orbit coupling rest on a further run, with no atom moved. All the others leave it out.", "The hull is built from a list of measured and predicted phases of these elements, in the same method. Most of those were relaxed by a learned potential and then loosely by DFT, which in a few left the potential's cell as it was.", "In our tests the cohesive energies of 22 transition metals missed by 0.4 eV per atom on average, and a compound carries its elements' errors in proportion.", "The states at the Fermi level are averaged over about 0.1 eV.", "The formation energy is relative to ω-Ti (lower in r²SCAN than its usual form), fcc Rh, fcc Ir and α-Ga.", "Our list of phases has no other structure of this formula, so none was compared."], "structure": {"cell": {"a": 7.227, "c": 2.965}, "sites": [["Ti", "3f", 0.3807, 0, 0], ["Rh", "1a", 0, 0, 0], ["Ir", "2d", "1/3", "2/3", 0.5], ["Ga", "3g", 0.7133, 0, 0.5]], "relaxed_in": "r²SCAN", "before_relaxation": {"source": "a calculated one from the Open Quantum Materials Database", "space_group": "P-62m", "cell": {"a": 7.286, "c": 2.961}, "sites": [["Ti", "3f", 0.3774, 0, 0], ["Rh", "1a", 0, 0, 0], ["Ir", "2d", "1/3", "2/3", 0.5], ["Ga", "3g", 0.7115, 0, 0.5]]}}, "values": {"formation_energy_eV_per_atom": -0.873, "energy_above_hull_meV_per_atom": 0, "cohesive_energy_eV_per_atom": 5.57, "band_gap_eV": 0.0, "states_at_fermi_level_per_eV_per_atom": 0.15, "unenhanced_sommerfeld_coefficient_mJ_per_K2_per_mol_of_atoms": 0.35, "density_g_per_cm3": 10.4, "volume_Å3_per_atom": 14.9, "magnetic_order": "none", "formation_energy_with_spin_orbit_eV_per_atom": -0.872, "band_gap_with_spin_orbit_eV": 0.0, "states_at_fermi_level_with_spin_orbit_per_eV_per_atom": 0.15, "dimensions_of_bonding": 3, "is_polar": false, "nearest_neighbours_Å": {"Rh–Ga": 2.55, "Ir–Ga": 2.59, "Ti–Ir": 2.7}, "neighbours": {"Ti": "4 Ir at 2.70 Å, 1 Rh at 2.75 Å, 6 Ga (2 at 2.82 and 4 at 2.89 Å) and 2 Ti at 2.97 Å", "Rh": "6 Ga at 2.55 Å, 3 Ti at 2.75 Å and 2 Rh at 2.97 Å", "Ir": "3 Ga at 2.59 Å, 6 Ti at 2.70 Å and 2 Ir at 2.97 Å", "Ga": "2 Rh at 2.55 Å, 2 Ir at 2.59 Å, 6 Ti (2 at 2.82 and 4 at 2.89 Å) and 2 Ga at 2.97 Å [anticuboctahedron]"}, "lowest_mixture_of_other_formulas": [{"formula": "TiIrGa", "space_group": "P-62m", "share_of_atoms": 0.667, "formation_energy_eV_per_atom": -0.865, "structure_is_from": "Alexandria"}, {"formula": "Rh2TiGa", "space_group": "I4/mmm", "share_of_atoms": 0.222, "formation_energy_eV_per_atom": -0.951, "structure_is_from": "OQMD"}, {"formula": "TiGa", "space_group": "P4/mmm", "share_of_atoms": 0.111, "formation_energy_eV_per_atom": -0.527, "structure_is_from": "the Materials Project"}], "energy_above_that_mixture_meV_per_atom": -27}, "notes_on_the_results": {"notes": ["The relaxed crystal is itself among the listed phases, one from OQMD.", "No lower state came from starting with parallel spins.", "It has no gap, as the valence and conduction bands overlap, by at least 0.51 eV.", "With spin–orbit coupling it has no gap, as the valence and conduction bands overlap by at least 0.59 eV. Without it there is none, as they overlap by at least 0.51 eV. The two overlaps come from different k-points, so a change in them needn't all be the coupling's."]}, "run_times": {"relaxation_and_ground_state": ["The learned potential PET-MAD, first guess at the structure, which DFT may not use (9 atoms): 13 s on 4 vCPUs (AMD EPYC).", "r²SCAN single point, 5 runs (9 atoms): from 12 s (300 k-points, light settings) to 21 s (300 k-points, spin-polarised, light settings) on 4 vCPUs (AMD EPYC), summing to 89 s.", "r²SCAN relaxation (9 atoms, 325 k-points, 6 steps): 26 s on 4 vCPUs (AMD EPYC).", "r²SCAN single point with band energies, 2 runs (9 atoms, 468 k-points): 14 s (bands at 156 k-points) and 18 s (bands at 441 k-points) on 16 vCPUs.", "r²SCAN single point with band energies (9 atoms, 468 k-points, bands at 6 k-points): 20 s on 4 vCPUs (AMD EPYC).", "r²SCAN single point with density of states (9 atoms, 160 k-points, 1,280-point k-mesh for the density of states): 21 s on 4 vCPUs (AMD EPYC).", "r²SCAN+SOC single point with density of states (9 atoms, 160 k-points, 1,280-point k-mesh for the density of states): 23 s on 16 vCPUs (AMD EPYC).", "r²SCAN+SOC single point with band energies (9 atoms, 160 k-points, bands at 10 k-points): 33 s on 4 vCPUs (AMD EPYC).", "Together these used 28 vCPU-minutes."]}}